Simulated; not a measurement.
{"formula": "Ba5Yb8Zn4O21", "space_group": "I4/m", "property": "magnetic ground state among collinear orders", "method": {"name": "r²SCAN", "program": "dft", "known_error": "On compounds of Ce, Yb and the actinides in our tests, it told rightly whether a magnet has a net moment or is an antiferromagnet in 29 of 41, and gave moments to 30 of 43 that have no magnetic order. Its competing phases and elements may have used any of our builds. Put on one zero, their energies agreed within 0.13 meV per atom in nine of ten, but about one magnetic run in fifty ended in another state."}, "notes": ["The moments are spins alone, and a site's is that within a sphere whose radius is about 0.4 of its atom's shortest bond.", "A label such as Yb1 counts that element's sites, in the structure's order.", "The values with spin–orbit coupling rest on a further run, with no atom moved and the spins started along c. All the others leave it out.", "r²SCAN binds trivalent Yb too weakly, by about 0.6 eV for each Yb atom beyond its usual error, and divalent YbCl₂ by 0.4, in our tests against measurement. It also puts Yb's filled 4f levels too high, which narrows the gap of a compound of divalent Yb or closes it.", "Beside the open 4f shell of trivalent Ce, Eu or Yb, the gap in r²SCAN usually opens at the 4f levels, and was 4 to 8 times too narrow in our tests on five oxides."], "caution": "Some of these results are doubtful; see the notes after them.", "values": {"magnetic_order": "antiferromagnetic", "kind_of_order_is_decided_in_this_method": false, "net_moment_μB_per_formula_unit": 0.0, "site_moments_μB": {"Yb1": [0.91, -0.91], "Yb2": [0.92, -0.92]}, "with_spin_orbit": {"sizes_of_spin_moments_μB": {"Yb": 0.84}}, "without_it_on_the_same_k_points": {"sizes_of_spin_moments_μB": {"Yb": 0.91}}, "list_of_orders": [{"order": "spins opposed in all of the Yb2–Yb2 pairs at 3.22 Å, none of the Yb1–Yb2 pairs at 3.42 Å, half at 3.59 Å, none of the Yb2–Yb2 pairs at 4.55 Å and half of the Yb1–Yb2 pairs at 4.72 Å", "energy_meV_per_magnetic_atom": -0.8}, {"order": "the ground state's order (spins opposed in all of the Yb2–Yb2 pairs at 3.22 Å, none of the Yb1–Yb2 pairs at 3.42 Å, none at 3.59 Å, none of the Yb2–Yb2 pairs at 4.55 Å and all of the Yb1–Yb2 pairs at 4.72 Å)", "energy_meV_per_magnetic_atom": -0.7}, {"order": "spins opposed in none of the Yb2–Yb2 pairs at 3.22 Å, all of the Yb1–Yb2 pairs at 3.42 Å, half at 3.59 Å, none of the Yb2–Yb2 pairs at 4.55 Å and half of the Yb1–Yb2 pairs at 4.72 Å", "energy_meV_per_magnetic_atom": -0.6}, {"order": "spins opposed in half of the Yb2–Yb2 pairs at 3.22 Å, half of the Yb1–Yb2 pairs at 3.42 Å, half at 3.59 Å, all of the Yb2–Yb2 pairs at 4.55 Å and all of the Yb1–Yb2 pairs at 4.72 Å", "energy_meV_per_magnetic_atom": -0.1}, {"order": "parallel spins", "energy_meV_per_magnetic_atom": 0}]}, "structure": {"cell": {"a": 13.624, "c": 5.646}, "sites": [["Ba", "2a", 0, 0, 0], ["Ba", "8h", 0.1403, 0.4644, 0], ["Yb", "8h", 0.1678, 0.7513, 0], ["Yb", "8h", 0.3584, 0.5883, 0], ["Zn", "8h", 0.0411, 0.2497, 0], ["O", "2b", 0, 0, 0.5], ["O", "8h", 0.0383, 0.6294, 0], ["O", "16i", 0.0481, 0.8223, 0.2502], ["O", "16i", 0.1481, 0.2572, 0.2486]], "relaxed_in": "r²SCAN", "starting_structure": "a measured one from the Crystallography Open Database"}, "ground_state": {"method": "r²SCAN", "program": "dft", "energy_above_hull_meV_per_atom": 0}, "notes_on_the_results": {"notes": ["By their coarse meshes of k-points, the list's energies can be several meV off.", "The lowest orders that were compared lie within 1 meV per magnetic atom of each other, so in this method the crystal would order only below about 10 K, if at all, unless other pairs of spins couple more strongly.", "The magnetic order is undecided, since the lowest states are too close to rank with confidence. One of them has a net moment of 2.0 μB per formula unit, and the values are for another. Spins are opposed in all of the Yb2–Yb2 pairs at 3.22 Å and in none of the Yb1–Yb2 pairs at 3.42 Å. The pairs that O bridges at over 140° are Yb–O–Yb at 4.55 Å (180°), all parallel; and Yb–O–Yb at 4.72 Å (167°), all opposed.", "This is the lowest state found from 48 collinear starts. The list's distances and energies, per Yb, are from rougher runs with fewer k-points, on the structure relaxed from parallel spins. With the full k-points, and relaxed only where that promised a gain, this state lies 0.7 meV per Yb below parallel spins. Relaxing this order promised next to no gain, so its structure is the one to which the parallel start relaxed. The order that is lowest in the list has no final run to set against this one, so the pattern of the opposed spins is in doubt. In the rougher runs, an opposed order at −0.6 meV per Yb has a gap in r²SCAN that is 0.11 eV wider than parallel spins'. The list leaves out further states, from −0.5 up."]}}